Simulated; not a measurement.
{"formula": "Co2Ni9Ir", "space_group": "P4/mmm", "property": "Bader charges", "method": {"name": "r²SCAN, with Bader's analysis of the density", "program": "our DFT code", "known_error": "In our tests on over 100 crystals, our DFT code's and VASP's mean charges of an element differed by 0.01 e in the median, and by about 0.3 e at most, in perchlorates, where our DFT code's match a calculation with all the electrons."}, "notes": ["Sites are numbered by element in the order of the structure's list, and are given only where an element's atoms differ by 0.05 e or more.", "A Bader charge is not an oxidation state: in a salt it's usually smaller, and in an alloy it also counts how the atoms share the space.", "Our own script averages the atoms' charges, and gives any maximum of the density on a bond between two like atoms of a non-metal or metalloid to those atoms.", "Electrons between the atoms, as in an electride, count as an atom's unless the density has a maximum there.", "The values leave out spin–orbit coupling.", "The remaining notes are on the crystal's structure and ground state.", "r²SCAN puts the magnetic metals Cr, Fe and Co too low in energy beside many of their compounds, so one that has been made can seem unstable, most of all where that element is among its competing phases.", "The magnetic orders were compared without spin–orbit coupling, which is strong on Ir, and can change which is lowest.", "r²SCAN can give a metal moments that are too large, or that the real one lacks, and can choose the wrong order."], "structure": {"cell": {"a": 3.564, "c": 10.375}, "sites": [["Co", "2g", 0, 0, 0.3386], ["Ni", "1c", 0.5, 0.5, 0], ["Ni", "2e", 0, 0.5, 0.5], ["Ni", "2h", 0.5, 0.5, 0.337], ["Ni", "4i", 0, 0.5, 0.1752], ["Ir", "1a", 0, 0, 0]], "relaxed_in": "r²SCAN", "starting_structure": "a calculated one from the Alexandria database"}, "values": {"mean_charges_e": {"Co": 0.23, "Ni": 0.01, "Ir": -0.55}, "charges_of_unlike_sites_e": {"Ni1": 0.17, "Ni2": -0.07, "Ni3": -0.08, "Ni4": 0.05}, "mean_basin_volumes_Å3": {"Co": 10.4, "Ni": 10.5, "Ir": 16.1}}, "ground_state": {"method": "r²SCAN", "program": "our DFT code", "energy_above_hull_meV_per_atom": 33, "magnetic_order": "ferromagnetic"}, "run_times": {"this_property": ["Our DFT code, r²SCAN single point with Bader charges (12 atoms, 784 k-points, spin-polarised): 55 s on 16 vCPUs (AMD EPYC)."]}}